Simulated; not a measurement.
{"formula": "La2Pd5Al3", "space_group": "Ibam", "property": "electric field gradients and quadrupole couplings", "method": {"name": "r²SCAN", "program": "our DFT code", "known_error": "In our tests on 74 crystals, 83 quadrupole couplings of various elements lay typically 10% from the measured ones, and within 25% four times in five, though small ones can be far off."}, "notes": ["The gradients are for atoms at rest. Vzz is the tensor's principal value of largest size. A coupling is the size of eQVzz/h, for the isotope's tabulated quadrupole moment Q (Stone, IAEA, INDC(NDS)-0833, 2021). A site's number counts its element's sites in the structure's order."], "caution": "Some of these results are doubtful; see the notes after them.", "values": {"sites": {"La": {"Vzz_1e21_V_per_m2": 2.33, "asymmetry": 0.39, "isotope": "139La", "quadrupole_coupling_size_MHz": 11.6, "highest_NQR_line_MHz": 2.44}, "Pd1": {"Vzz_1e21_V_per_m2": 9.75, "asymmetry": 0.51, "isotope": "105Pd", "quadrupole_coupling_size_MHz": 156, "highest_NQR_line_MHz": 44.6}, "Pd2": {"Vzz_1e21_V_per_m2": -4.89, "asymmetry": 0.68, "isotope": "105Pd", "quadrupole_coupling_size_MHz": 78.1, "highest_NQR_line_MHz": 21.8}, "Pd3": {"Vzz_1e21_V_per_m2": -9.22, "asymmetry": 0.81, "isotope": "105Pd", "quadrupole_coupling_size_MHz": 147, "highest_NQR_line_MHz": 40.1}, "Al1": {"Vzz_1e21_V_per_m2": 1.94, "asymmetry": 0.29, "Vzz_axis": "along c", "isotope": "27Al", "quadrupole_coupling_size_MHz": 6.88, "highest_NQR_line_MHz": 2.03}, "Al2": {"Vzz_1e21_V_per_m2": 0.86, "asymmetry": 0.86, "Vzz_axis": "along c", "isotope": "27Al", "quadrupole_coupling_size_MHz": 3.03, "highest_NQR_line_MHz": 0.822}}}, "structure": {"cell": {"a": 10.78, "b": 12, "c": 6.018}, "sites": [["La", "8j", 0.2301, 0.1332, 0], ["Pd", "4a", 0, 0, 0.25], ["Pd", "8g", 0, 0.281, 0.25], ["Pd", "8j", 0.172, 0.4017, 0], ["Al", "4b", 0.5, 0, 0.25], ["Al", "8j", 0.0971, 0.8599, 0]], "relaxed_in": "r²SCAN", "starting_structure": "a calculated one from the Alexandria database"}, "ground_state": {"method": "r²SCAN", "program": "our DFT code", "energy_above_hull_meV_per_atom": 46, "magnetic_order": "none"}, "notes_on_the_results": {"notes": ["By Löwdin's projections, Al1's p orbital along the axis of Vzz holds 0.65 electrons, and the two across it 0.77 each on average; Al2's p orbital along the axis of Vzz holds 0.70 electrons, and the two across it 0.77 each on average. These counts move charge from anions to cations, so they compare only between sites with like neighbours, and to about 0.03 electron. In our tests an imbalance of under 0.2 electron followed the gradient poorly.", "The gradient at Pd1, Pd2 and Pd3 is what is left of large parts that cancel. In our repeats of gradients over 0.3 × 10²¹ V/m² that passed our other checks, our DFT code's and VASP's sizes differed by over a quarter at 3 of 36 sites of Pd and 12 of 55 of Pt.", "At La, Pd1, Pd2 and Pd3, a coarser mesh of k-points may change the gradient by up to a quarter, or by 0.04 × 10²¹ V/m² where it is small.", "Where the asymmetry is near 1, Vzz's sign and axis say little."]}, "run_times": {"this_property": ["Our DFT code, r²SCAN single point with electric field gradients, 2 runs (20 atoms): 25 s (256 k-points) and 54 s (540 k-points) on 16 vCPUs (Intel Xeon).", "Our DFT code, r²SCAN single point (20 atoms, 288 k-points): 47 s on 16 vCPUs (Intel Xeon).", "Together these used 34 vCPU-minutes."]}}